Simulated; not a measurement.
{"formula": "MgRh2Sn", "space_group": "Fm-3m", "property": "Bader charges", "method": {"name": "r²SCAN, with Bader's analysis of the density", "program": "our DFT code", "known_error": "In our tests on over 100 crystals, our DFT code's and VASP's mean charges of an element differed by 0.01 e in the median, and by about 0.3 e at most, in perchlorates, where our DFT code's match a calculation with all the electrons."}, "notes": ["A Bader charge is not an oxidation state: in a salt it's usually smaller, and in an alloy it also counts how the atoms share the space.", "Our own script averages the atoms' charges, and gives any maximum of the density on a bond between two like atoms of a non-metal or metalloid to those atoms.", "Electrons between the atoms, as in an electride, count as an atom's unless the density has a maximum there.", "The values leave out spin–orbit coupling."], "values": {"mean_charges_e": {"Mg": 1.62, "Rh": -1.07, "Sn": 0.52}, "mean_basin_volumes_Å3": {"Mg": 5.1, "Rh": 20.2, "Sn": 16.6}}, "structure": {"cell": {"a": 6.284}, "sites": [["Mg", "4a", 0, 0, 0], ["Rh", "8c", 0.25, 0.25, 0.25], ["Sn", "4b", 0.5, 0.5, 0.5]], "relaxed_in": "r²SCAN", "starting_structure": "a calculated one from the Open Quantum Materials Database"}, "ground_state": {"method": "r²SCAN", "program": "our DFT code", "energy_above_hull_meV_per_atom": 0, "magnetic_order": "none"}, "run_times": {"this_property": ["Our DFT code, r²SCAN single point with Bader charges (4 atoms, 15×15×15 k-mesh): 9 s on 4 vCPUs (AMD EPYC)."]}}